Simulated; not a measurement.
{"formula": "LaTaO4", "space_group": "P2_1/c", "property": "infrared spectrum", "method": {"name": "r²SCAN, from the harmonic vibrations at Γ and the Born charges", "program": "dft", "known_error": "In our tests of r²SCAN on 200 measured infrared and Raman lines of 41 crystals, half of the frequencies were within 1.6% and nine in ten within 7%, soft ones worst, but no intensity was compared with a measurement."}, "notes": ["By symmetry, the optical modes are 18Ag + 18Bg, seen in Raman spectra alone; and 17Au + 16Bu, seen in infrared spectra alone.", "The lines are at their harmonic, transverse frequencies. Stability away from Γ wasn't calculated. Only some are described one by one, mostly the strongest. Intensities are areas, averaged over directions and for a mole of the formula as it's written. A relative one has the largest as 100, and is null where symmetry forbids the line. Brackets give the direction of the field that is absorbed. Only the main shares of the kinetic energy are given. A line with no motion named may still stretch bonds.", "The values leave out spin–orbit coupling.", "The remaining notes are on the crystal's structure and ground state.", "In a wide-gap oxide of Ti, V, Nb, Ta, Mo or W, the gap in r²SCAN is typically 0 to 15% below the measured edge of absorption, by our tests."], "values": {"infrared_active_lines": 33, "strongest_line_cm-1": 297, "its_intensity_km_per_mol": 960, "total_intensity_km_per_mol": 8709, "highest_polar_longitudinal_frequency_cm-1": 839, "lines": [{"frequency_cm-1": 29, "symmetry": "Ag", "relative_intensity": null, "raman_active": true, "kinetic_energy": "Ta 94%"}, {"frequency_cm-1": 64, "symmetry": "Bu (⊥ b)", "relative_intensity": 63, "raman_active": false, "kinetic_energy": "Ta 55%, La 28%, O 17%"}, {"frequency_cm-1": 154, "symmetry": "Bu (⊥ b)", "relative_intensity": 68, "raman_active": false, "kinetic_energy": "O 37%, Ta 37%, La 27%"}, {"frequency_cm-1": 195, "symmetry": "Bu (⊥ b)", "relative_intensity": 52, "raman_active": false, "kinetic_energy": "O 59%, Ta 31%"}, {"frequency_cm-1": 290, "symmetry": "Bu (⊥ b)", "relative_intensity": 78, "raman_active": false, "kinetic_energy": "O 91%"}, {"frequency_cm-1": 297, "symmetry": "Au (∥ b)", "relative_intensity": 100, "raman_active": false, "kinetic_energy": "O 75%, Ta 24%"}, {"frequency_cm-1": 329, "symmetry": "Bu (⊥ b)", "relative_intensity": 74, "raman_active": false, "kinetic_energy": "O 91%"}, {"frequency_cm-1": 463, "symmetry": "Bu (⊥ b)", "relative_intensity": 57, "raman_active": false, "kinetic_energy": "O 97%"}, {"frequency_cm-1": 548, "symmetry": "Bu (⊥ b)", "relative_intensity": 47, "raman_active": false, "kinetic_energy": "O 100%", "motion": "stretches Ta–O"}, {"frequency_cm-1": 866, "symmetry": "Bg", "relative_intensity": null, "raman_active": true, "kinetic_energy": "O 100%", "motion": "stretches Ta–O"}], "all_absorbing_lines_cm-1": [64, 75, 116, 127, 130, 154, 164, 185, 191, 195, 211, 248, 270, 271, 278, 287, 290, 297, 314, 329, 360, 385, 424, 442, 463, 499, 548, 554, 579, 627, 640, 820, 831], "their_relative_intensities": [63, 0, 36, 5, 14, 68, 7, 2, 5, 52, 7, 10, 43, 23, 46, 26, 78, 100, 0, 74, 2, 9, 39, 2, 57, 9, 47, 14, 27, 8, 24, 7, 3]}, "structure": {"cell": {"a": 7.67, "b": 5.576, "c": 7.82, "beta": 101.42}, "sites": [["La", "4e", 0.1553, 0.2274, 0.4028], ["Ta", "4e", 0.3329, 0.7346, 0.1978], ["O", "4e", 0.1183, 0.5172, 0.1687], ["O", "4e", 0.165, -0.0099, 0.1368], ["O", "4e", 0.332, 0.6663, 0.948], ["O", "4e", 0.4473, 0.0833, 0.7894]], "relaxed_in": "r²SCAN", "starting_structure": "a measured one from the Crystallography Open Database"}, "ground_state": {"method": "r²SCAN", "program": "dft", "energy_above_hull_meV_per_atom": 0, "magnetic_order": "none"}, "notes_on_the_results": {"notes": ["The Born charges, as means over directions and each element's atoms, are 4.32 for La, 7.17 for Ta and −2.87 for O."]}, "run_times": {"this_property": ["r²SCAN DFPT Γ-point phonons, permittivity and Born charges with their ground state (24 atoms, 32 k-points, 256-point k-mesh for the field's response in a reduced basis): 8.4 min on 16 vCPUs (AMD EPYC)."]}}